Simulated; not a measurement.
{"formula": "NiRuIr2", "space_group": "Pmmm", "property": "Mössbauer parameters", "of": {"nucleus": "193Ir"}, "method": {"name": "r²SCAN", "program": "dft", "known_error": "These runs use the DFT code's usual PAW data, as the ground state did."}, "notes": ["The hyperfine field rests on the calculated magnetic order, leaves out its orbital and dipolar parts, which can be as large, and isn't given as a value. It has hardly been tested at this nucleus, and may be several times off.", "Spin–orbit coupling is left out, which can move the gradients at and beside Ir. In our tests it moved some heavy elements' by next to nothing, and Bi's in Bi₂Se₃ by over half.", "The gradients are those of the magnetic state, whose order, uneven filling of the orbitals or slight distortion can give a site a gradient or an asymmetry that the structure's symmetry forbids."], "caution": "The crystal's structure or ground state is in some doubt; see the notes after the results.", "values": {"sites": {"Ir": {"isomer_shift_mm_per_s": 0.77, "quadrupole_splitting_mm_per_s": 0.7, "Vzz_1e21_V_per_m2": 4.32, "asymmetry": 0.56, "Vzz_axis": "along b", "contact_hyperfine_field_T": null}}}, "structure": {"cell": {"a": 2.685, "b": 3.714, "c": 5.289}, "sites": [["Ni", "1a", 0, 0, 0], ["Ru", "1c", 0, 0, 0.5], ["Ir", "2t", 0.5, 0.5, 0.2443]], "relaxed_in": "r²SCAN", "starting_structure": "a calculated one from the Alexandria database"}, "ground_state": {"method": "r²SCAN", "program": "dft", "energy_above_hull_meV_per_atom": 33, "magnetic_order": "antiferromagnetic", "kind_of_order_is_decided_in_this_method": false}, "notes_on_the_results": {"notes": ["The parameters are for atoms at rest. Velocities are for the γ ray of 73 keV. The splitting has the sign of eQVzz, for the ground level's tabulated quadrupole moment Q of +751 mb (Stone, IAEA, INDC(NDS)-0833, 2021).", "At Ir the calculation gives a contact hyperfine field of zero.", "By Löwdin's projections in the DFT code, Ir's d orbitals hold 7.89 electrons, and dxy + dx²−y² − (dxz + dyz)/2 − dz² is −0.06, with z along the axis of Vzz. These counts move charge from anions to cations, so they compare only between sites with like neighbours, and to about 0.03 electron. A positive imbalance makes Vzz more positive, but uneven p orbitals, which aren't counted, often outweigh it.", "The isomer shift is against Ir metal, from the density at the nucleus by a straight line that is fitted to the measured shifts of 7 sites. So few sites make the known error itself unsure, and five of them are complex ions, which we calculated in salts of our own choice.", "The remaining notes are on the crystal's structure and ground state.", "The magnetic order is undecided, since the lowest states are too close to rank with confidence. DFT often gives a metal weak moments that the real one lacks, so this one's may not be real.", "We don't give the band gap with spin–orbit coupling, which is in doubt."]}, "run_times": {"this_property": ["r²SCAN single point with electric field gradients (8 atoms, 3,630 k-points, spin-polarised): 75 s on 16 vCPUs (Intel Xeon).", "r²SCAN single point with electric field gradients on a coarser k-mesh as a check (8 atoms, 1,728 k-points, spin-polarised): 75 s on 16 vCPUs (Intel Xeon).", "r²SCAN single point (8 atoms, 2,106 k-points, spin-polarised): 68 s on 16 vCPUs (AMD EPYC).", "Together these used 58 vCPU-minutes."]}}